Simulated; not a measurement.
{"formula": "Cr3Mn2N", "space_group": "P4_1", "property": "magnetic ground state among collinear orders", "method": {"name": "r²SCAN", "program": "dft", "known_error": "On metals of V to Ni other than oxides and halides in our tests, it told rightly whether a magnet has a net moment or is an antiferromagnet in 82 of 96, made strong magnets' net moments 14% too large on average, and gave moments to 13 of 22 that have no magnetic order. Its competing phases and elements may have used any of our builds. Put on one zero, their energies agreed within 0.13 meV per atom in nine of ten, but about one magnetic run in fifty ended in another state."}, "notes": ["The moments are spins alone, and a site's is that within a sphere whose radius is about 0.4 of its atom's shortest bond.", "A label such as Cr1 counts that element's sites, in the structure's order.", "Plain r²SCAN's moments in the antiferromagnetic metals that we tested were about right where the measured ones are large, but 1 to 2 μB too high where those are about 2 μB or less. Plain r²SCAN also gives moments, small or large, to many metals that have no magnetic order.", "r²SCAN's large moments on Mn made several metals' volumes over 5% too large in our tests.", "r²SCAN puts the magnetic metals Cr, Fe and Co too low in energy beside many of their compounds, so this crystal's energy above the hull may be too high."], "caution": "Some of these results are doubtful; see the notes after them.", "values": {"magnetic_order": "antiferromagnetic", "kind_of_order_is_decided_in_this_method": true, "net_moment_μB_per_formula_unit": 0.0, "site_moments_μB": {"Cr1": [2.3, -2.3], "Cr3": [2.24, -2.24], "Cr2": [2.32, -2.32], "Mn1": [3.29, -3.29], "Mn2": [3.3, -3.3], "N": [0.04, -0.04]}, "list_of_orders": [{"order": "the ground state's order (spins opposed in all of the Mn–Mn pairs at 2.43 Å, 2/3 of the Cr–Cr pairs at 2.62 Å, half of the Cr–Mn pairs at 2.73 Å and 2/3 of the Cr–Cr pairs at 4.02 Å)", "energy_meV_per_magnetic_atom": -205}, {"order": "spins opposed in 2/3 of the Mn–Mn pairs at 2.43 Å, 2/3 of the Cr–Cr pairs at 2.62 Å, 2/3 of the Cr–Mn pairs at 2.73 Å and none of the Cr–Cr pairs at 4.02 Å", "energy_meV_per_magnetic_atom": -122}, {"order": "spins opposed in 2/3 of the Mn–Mn pairs at 2.43 Å, 2/3 of the Cr–Cr pairs at 2.62 Å, 2/3 of the Cr–Mn pairs at 2.73 Å and all of the Cr–Cr pairs at 4.02 Å", "energy_meV_per_magnetic_atom": -115}, {"order": "Cr opposed to Mn (spins opposed in none of the Mn–Mn pairs at 2.43 Å, none of the Cr–Cr pairs at 2.62 Å, all of the Cr–Mn pairs at 2.73 Å and none of the Cr–Cr pairs at 4.02 Å) (1.8 μB on Cr)", "energy_meV_per_magnetic_atom": 0}]}, "structure": {"cell": {"a": 6.612, "c": 6.604}, "sites": [["Cr", "4a", 0.0375, 0.4608, 0], ["Cr", "4a", 0.1155, 0.2165, 0.6538], ["Cr", "4a", 0.3008, 0.378, 0.3437], ["Mn", "4a", 0.0903, 0.8326, 0.8148], ["Mn", "4a", 0.3182, 0.5776, 0.6893], ["N", "4a", 0.1273, 0.6177, 0.2557]], "relaxed_in": "r²SCAN", "starting_structure": "a calculated one from the Alexandria database"}, "ground_state": {"method": "r²SCAN", "program": "dft", "energy_above_hull_meV_per_atom": 141}, "notes_on_the_results": {"notes": ["By their coarse meshes of k-points, the list's energies can be several meV off.", "The crystal's relaxation began in space group P4_132 with 24 atoms in the primitive cell, and didn't keep that symmetry.", "Spins are opposed in all of the Mn1–Mn2 pairs at 2.41 Å and in all of the Mn1–Mn1 pairs at 2.43 Å. The pairs that N bridges at over 140° are Cr–N–Cr at 3.98 Å (158°), all opposed; and Cr–N–Cr at 4.04 Å (152 to 161°), half opposed.", "This is the lowest state found from 94 collinear starts. The list's distances and energies, per Cr or Mn atom, are from rougher runs with fewer k-points, on one structure from earlier in the search, far from the final one. With the two compared states relaxed and with the full k-points, this state lies 175 meV per Cr or Mn atom below the state that parallel spins led to. Some spins of a parallel start turned over by themselves, so there is no relaxed parallel state to compare with. The list leaves out further states, from −104 up.", "By our own fit to the orders' energies, the couplings compete. So a non-collinear order, which this search leaves out, is likely to be lower."]}}